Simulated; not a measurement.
{"formula": "Sc2FeNiGa4", "space_group": "Amm2", "property": "relaxed structure and formation energy", "method": {"name": "r²SCAN", "program": "dft", "known_error": "On magnetic metals in our tests, it missed measured formation enthalpies by 0.08 eV per atom and volumes by 2% on average. Its competing phases and elements may have used any of our builds. Put on one zero, their energies agreed within 0.13 meV per atom in nine of ten, but about one magnetic run in fifty ended in another state."}, "notes": ["A learned potential took the relaxation's first steps, and DFT finished it. No distortion of lower symmetry was looked for, except any that an order of spins or orbitals brings, so the crystal may be unstable against one.", "The hull is built from a list of measured and predicted phases of these elements, in the same method. Most of those were relaxed by a learned potential and then loosely by DFT, which in a few left the potential's cell as it was.", "In our tests the cohesive energies of 22 transition metals missed by 0.4 eV per atom on average, and a compound carries its elements' errors in proportion.", "The states at the Fermi level are averaged over about 0.1 eV.", "A label such as Sc1 counts that element's sites, in the structure's order.", "Our list of phases has no other structure of this formula, so none was compared.", "r²SCAN puts the magnetic metals Cr, Fe and Co too low in energy beside many of their compounds, so one that has been made can seem unstable, most of all where that element is among its competing phases. In our tests, the formation energies of CoSb, Co₂P, Zr₂Co, HfCo₂, FeGe, FeSi and Cr₃Si lay about 0.1 to 0.2 eV per atom above measured ones, but those of Pt's alloys with Cr or Fe (CrPt₃, FePt, FePt₃ and Fe₃Pt) lay about as far below.", "r²SCAN can give a metal moments that are too large, or that the real one lacks, and can choose the wrong order."], "caution": "Some of these results are doubtful; see the notes after them.", "structure": {"cell": {"a": 6.418, "b": 4.03, "c": 9.706}, "sites": [["Sc", "2a", 0, 0, 0], ["Sc", "2b", 0.5, 0, 0.1545], ["Fe", "2a", 0, 0, 0.2877], ["Ni", "2b", 0.5, 0, 0.8727], ["Ga", "4c", 0.2039, 0, 0.7139], ["Ga", "4c", 0.3039, 0, 0.4453]], "relaxed_in": "r²SCAN", "before_relaxation": {"source": "a calculated one from the Open Quantum Materials Database", "space_group": "Amm2", "cell": {"a": 6.496, "b": 4.046, "c": 9.627}, "sites": [["Sc", "2a", 0, 0, 0], ["Sc", "2b", 0.5, 0, 0.1491], ["Fe", "2a", 0, 0, 0.2813], ["Ni", "2b", 0.5, 0, 0.8672], ["Ga", "4c", 0.2022, 0, 0.71], ["Ga", "4c", 0.3019, 0, 0.4352]]}}, "values": {"formation_energy_eV_per_atom": -0.522, "energy_above_hull_meV_per_atom": 82, "cohesive_energy_eV_per_atom": 4.11, "band_gap_eV": 0.0, "states_at_fermi_level_per_eV_per_atom": 0.46, "unenhanced_sommerfeld_coefficient_mJ_per_K2_per_mol_of_atoms": 1.08, "density_g_per_cm3": 6.4, "volume_Å3_per_atom": 15.69, "magnetic_order": "ferromagnetic", "kind_of_order_is_decided_in_this_method": false, "net_moment_μB_per_formula_unit": 2.14, "dimensions_of_bonding": 3, "is_polar": true, "nearest_neighbours_Å": {"Ni–Ga": 2.45, "Fe–Ga": 2.48, "Sc–Ni": 2.74, "Sc–Fe": 2.79}, "neighbours": {"Sc1": "3 Fe (1 at 2.79 and 2 at 2.88 Å), 10 Ga (4 at 2.85, 2 at 3.07 and 4 at 3.18 Å), 2 Ni at 3.44 Å and 2 Sc at 3.54 Å", "Sc2": "3 Ni (1 at 2.74 and 2 at 2.92 Å), 10 Ga (4 at 2.83, 2 at 3.09 and 4 at 3.12 Å), 2 Fe at 3.46 Å and 2 Sc at 3.54 Å", "Fe": "6 Ga (2 at 2.48 and 4 at 2.51 Å) and 3 Sc (1 at 2.79 and 2 at 2.88 Å)", "Ni": "6 Ga (2 at 2.45 and 4 at 2.48 Å) and 3 Sc (1 at 2.74 and 2 at 2.92 Å)", "Ga1": "1 Ni at 2.45 Å, 2 Fe at 2.51 Å, 2 Ga at 2.62 and 2.69 Å and 5 Sc (2 at 2.83, 1 at 3.07 and 2 at 3.18 Å) [2 more Ga at 3.08 Å]", "Ga2": "2 Ni at 2.48 Å, 1 Fe at 2.48 Å, 2 Ga at 2.52 and 2.69 Å and 5 Sc (2 at 2.85, 1 at 3.09 and 2 at 3.12 Å) [2 more Ga at 3.08 Å]"}, "shortest_distances_of_other_pairs_Å": {"Fe–Ni": 3.88}, "lowest_mixture_of_other_formulas": [{"formula": "Sc3NiGa5", "space_group": "P-62m", "share_of_atoms": 0.525, "formation_energy_eV_per_atom": -0.721, "structure_is_by_analogy": true}, {"formula": "ScNiGa2", "space_group": "Cmcm", "share_of_atoms": 0.267, "formation_energy_eV_per_atom": -0.686, "structure_is_from": "the Materials Project"}, {"formula": "ScFe6Ga6", "space_group": "Immm", "share_of_atoms": 0.108, "formation_energy_eV_per_atom": -0.275, "structure_is_from": "the Materials Project"}, {"formula": "Fe3Ga", "space_group": "Pm-3m", "share_of_atoms": 0.1, "formation_energy_eV_per_atom": -0.126, "structure_is_from": "the Materials Project"}], "energy_above_that_mixture_meV_per_atom": 82}, "notes_on_the_results": {"notes": ["The formation energy is relative to hcp Sc (ferromagnetic in r²SCAN, unlike the real metal; the moments lower that metal by about 40 meV per Sc atom), ferromagnetic bcc Fe, ferromagnetic fcc Ni and α-Ga.", "The magnetic order is undecided, since the lowest states are too close to rank with confidence."]}, "run_times": {"relaxation_and_ground_state": ["The learned potential PET-OMat, first guess at the structure, which DFT may not use (8 atoms): 9 s on 4 vCPUs (AMD EPYC).", "r²SCAN single point, 8 runs (8 atoms): from 13 s (300 k-points, light settings) to 35 s (400 k-points, spin-polarised, light settings) on 4 vCPUs, summing to 3.6 min.", "r²SCAN single point, 14 runs (spin-polarised): from 17 s (16 atoms, 120 k-points, light settings) to 6.0 min (32 atoms, 288 k-points) on 16 vCPUs, summing to 14 min.", "r²SCAN relaxation, 6 runs (spin-polarised): from 22 s (8 atoms, 288 k-points, 6 steps) to 3.1 min (32 atoms, 80 k-points, 7 steps) on 16 vCPUs (AMD EPYC), summing to 6.9 min.", "r²SCAN single point with band energies (8 atoms, 1,152 k-points, bands at 301 k-points, spin-polarised): 52 s on 16 vCPUs (AMD EPYC).", "Together these used 6.1 vCPU-hours."]}}